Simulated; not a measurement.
{"film": "amorphous InGaZnO₄ (cooled at 270 K/ps)", "defect": "an oxygen vacancy", "method": "Plane-wave PAW DFT in VASP 6.6.1, with the potentials In_d, Ga_d_GW, Zn, O and H, at 450 eV, in a periodic amorphous cell of about 72 metal atoms, made self-consistent at the one k-point (¼, ¼, ¼). Each run begins with a rough one in PBEsol, which in a charged cell gives a BRMIX warning, as it starts from neutral atoms. Every run is a single point at a structure that r²SCAN relaxed in our DFT code, in a cell that a learned potential had quenched. A defect's structure is a minimum from a search about one site. It needn't be the lowest there, nor its charge the stable one. The cell has one defect for about 100 O, and a uniform background cancels any charge. Its O are matched to the perfect film's by the least movement, which also names any vacant site, and a distance from the defect is from the nearest of that site and its H. The O K edge is the absorption of X-rays by one O's 1s electron, in the dipole approximation, as the mean of three polarisations. The cell is made self-consistent, without spin, with a whole 1s electron or half of one taken from that O and from the cell, in the meta-GGA r²SCAN or LAK. With that density held, the empty levels are found at four special k-points. A line's energy is its level, plus the cost in total energy of the whole hole in the same functional, plus one constant for each method, which puts crystalline ZnO's highest peak at 537.6 eV, the median of seven published spectra, which span 1.1 eV. Lines are Gaussians, 1 eV wide at half height, and there are no vibrations or excitations of a second electron. Everything is for 528 to 548 eV. The edge is where the cross-section first reaches 0.25 Mb, the mean energy is weighted by it, and a peak is a maximum that stands out by 3% of the highest. An initial-state shift is the depth of r²SCAN's 1s level with no hole, less the mean in the perfect cell. For that, the levels of the half of the atoms that lie furthest from the defect are aligned with the perfect cell's. The O is the hydroxyl's, or at a vacancy the one within 4 Å whose level the vacancy changes most, up or down. It's compared with the O at the same site of the perfect film. A film's spectrum would be the mean over all its O. The initial-state shifts aren't corrected for the charged defect's periodic images or background. In, Ga and Zn count as bonded to O within 2.65, 2.35 and 2.5 Å, and to H within 2.45, 2.2 and 2.25, and H to O within 1.3.", "film's_making": "The film is modelled by 8 cubic, periodic and stoichiometric cells of 168 atoms, with no surface and no hydrogen of their own. A learned potential cooled each from a melt, at 270 K/ps from 1,900 to 700 K, at no pressure. r²SCAN relaxed the cells to zero pressure, though a cube keeps a shear stress of about 1 GPa, and aged them: it put a vacancy (neutral, and +2) or a proton at each O, or a hydride beside each metal atom, relaxed, undid that and relaxed again, and kept any form that was over 0.04 eV lower with no O–O or metal–metal bond. A wider search can still find lower ones. A sputtered or ALD film isn't made so, and its structure may differ.", "known_errors": "At three sites in r²SCAN with a whole hole, a 3×3×3 mesh in place of the four k-points changed the cross-section by 1% on average, and moved the edge and peaks by at most 0.1 eV, though a faint peak can come or go. No larger cell was tried, and no second code has repeated a spectrum.", "lab_check": "Six measured peaks of crystalline β-Ga₂O₃, In₂O₃ and Mg(OH)₂ were compared with our nearest ones. On the scale that we had fixed beforehand, from the highest peaks of ZnO and MgO, r²SCAN's with a whole hole were 1.0 eV off on average, or 30% of the peaks' spacing, which misses our bar of 15%. That matched different peaks of MgO, so after seeing the spectra we set the scale here on ZnO alone. On it the miss is 0.5 eV (15%) with a whole hole in either functional, which is no fresh test. Half a hole does as well on the oxides, but gives no separate first peak in the hydroxide. The heights weren't checked, and we found no measured spectrum of a film like these or of a defect.", "series": "O K edges: oxygen vacancies in amorphous InGaZnO₄ (cooled at 270 K/ps)", "cell": {"name": "cell 4, site 84", "atoms_with_no_defect": "In24 Ga24 Zn24 O96", "side_Å": 12.87, "film's_density_g/cm³": 5.75}, "charge": "+2", "metals_about_the_vacant_site_in_the_perfect_film": "InGa2", "atoms_within_4_Å_of_the_defect_or_described_below,_by_their_numbers_in_this_cell,_xyz_in_Å": "the vacant site: 0.00 0.00 0.00; O 155: 1.30 -0.54 0.26; Ga 34: 1.05 0.34 1.79; In 19: -0.02 -2.18 0.09; O 147: -1.46 -1.32 -1.35; Ga 31: -1.69 0.58 -1.61; O 119: -0.60 1.09 2.10; O 146: -1.28 -1.63 1.83; O 156: -1.43 2.23 -0.81; Zn 51: 2.52 -0.96 -1.23; Ga 44: -1.48 2.37 1.03; O 93: -0.52 0.60 -3.06; O 102: 1.21 -2.44 -1.68; O 89: 2.11 1.86 1.72; Ga 46: -2.21 -0.03 2.51; O 103: -2.98 1.06 1.19; O 128: 2.43 0.47 -2.60; In 6: -0.24 -1.86 -3.12; O 78: 1.27 -0.62 3.36; Ga 33: 1.17 1.93 -3.06; O 83: 1.05 -3.21 1.77; O 159: -3.53 0.42 -1.49; Zn 59: 0.15 -2.23 3.22; O 75: -0.17 3.70 1.46", "about_this_form": ["The film doesn't go back once this defect is undone, so its changes include a lasting rearrangement."], "O": "atom 89", "is": "the most changed O within 4 Å", "neighbours_(and_how_many_O_each_metal_has)": "Ga at 1.77 Å (4 O), Ga at 1.86 Å (4 O), In at 2.10 Å (5 O)", "from_the_defect_Å": 3.3, "in_the_perfect_film": "Ga at 1.80 Å (4 O), Ga at 1.88 Å (5 O), In at 2.05 Å (6 O)", "moved_from_there_Å": 0.25, "initial-state_shift_in_r²SCAN_eV": 0.73, "of_which_the_change_from_the_perfect_film_eV": 0.69, "absorption_in_the_perfect_film": {"cross-section_in_Mb_at_every_0.5_eV_from_528_eV": {"r²SCAN, whole hole": "0.00 0.00 0.00 0.00 0.00 0.00 0.00 0.02 0.06 0.15 0.31 0.54 0.85 1.04 1.07 1.14 1.05 0.89 0.81 0.72 0.66 0.68 0.71 0.69 0.69 0.67 0.56 0.44 0.38 0.40 0.39 0.36 0.34 0.34 0.35 0.37 0.38 0.40 0.42 0.39 0.33", "r²SCAN, half a hole": "0.00 0.00 0.00 0.00 0.00 0.00 0.02 0.04 0.08 0.15 0.25 0.41 0.62 0.77 0.92 1.08 1.13 1.18 1.08 0.87 0.81 0.85 0.85 0.83 0.88 0.87 0.76 0.63 0.56 0.52 0.47 0.44 0.42 0.42 0.42 0.45 0.47 0.50 0.48 0.40 0.34", "LAK, whole hole": "0.00 0.00 0.00 0.00 0.00 0.00 0.01 0.03 0.08 0.18 0.34 0.56 0.87 1.04 1.07 1.12 1.00 0.84 0.75 0.67 0.62 0.65 0.68 0.65 0.65 0.64 0.54 0.42 0.36 0.38 0.39 0.36 0.35 0.35 0.36 0.37 0.38 0.40 0.41 0.37 0.30"}, "peaks_in_eV_(and_Mb)": {"r²SCAN, whole hole": "535.5 (1.14), 539.0 (0.71), 547.0 (0.42)", "r²SCAN, half a hole": "536.5 (1.19), 540.2 (0.89), 546.6 (0.50)", "LAK, whole hole": "535.4 (1.13), 538.9 (0.68), 542.8 (0.40), 546.9 (0.41)"}, "edge_eV": {"r²SCAN, whole hole": 532.82, "r²SCAN, half a hole": 533.02, "LAK, whole hole": 532.74}, "mean_energy_eV": {"r²SCAN, whole hole": 538.97, "r²SCAN, half a hole": 539.39, "LAK, whole hole": 538.92}}, "absorption_with_the_defect": {"cross-section_in_Mb_at_every_0.5_eV_from_528_eV": {"r²SCAN, whole hole": "0.00 0.00 0.00 0.00 0.00 0.00 0.00 0.02 0.09 0.20 0.34 0.59 0.84 1.06 1.20 1.07 0.86 0.80 0.84 0.90 0.84 0.72 0.66 0.58 0.54 0.53 0.52 0.48 0.46 0.46 0.46 0.41 0.33 0.28 0.31 0.36 0.37 0.37 0.38 0.37 0.35", "r²SCAN, half a hole": "0.00 0.00 0.00 0.00 0.00 0.00 0.01 0.03 0.07 0.16 0.29 0.44 0.63 0.88 1.06 1.08 0.94 0.91 1.01 1.08 1.08 1.02 0.84 0.73 0.72 0.74 0.70 0.64 0.62 0.59 0.56 0.48 0.39 0.37 0.42 0.43 0.43 0.45 0.45 0.43 0.37", "LAK, whole hole": "0.00 0.00 0.00 0.00 0.00 0.00 0.01 0.04 0.13 0.22 0.37 0.62 0.87 1.08 1.16 1.02 0.85 0.77 0.79 0.85 0.77 0.67 0.63 0.56 0.51 0.51 0.49 0.45 0.45 0.46 0.45 0.41 0.33 0.29 0.31 0.35 0.35 0.36 0.37 0.36 0.33"}, "peaks_in_eV_(and_Mb)": {"r²SCAN, whole hole": "535.0 (1.20), 537.6 (0.90)", "r²SCAN, half a hole": "535.3 (1.10), 537.7 (1.08), 546.8 (0.45)", "LAK, whole hole": "534.9 (1.17), 537.5 (0.85), 546.9 (0.37)"}, "edge_eV": {"r²SCAN, whole hole": 532.72, "r²SCAN, half a hole": 532.87, "LAK, whole hole": 532.66}, "mean_energy_eV": {"r²SCAN, whole hole": 538.87, "r²SCAN, half a hole": 539.33, "LAK, whole hole": 538.8}}, "change_from_the_perfect_film_eV": {"edge": {"r²SCAN, whole hole": -0.1, "r²SCAN, half a hole": -0.15, "LAK, whole hole": -0.08}, "mean energy": {"r²SCAN, whole hole": -0.1, "r²SCAN, half a hole": -0.06, "LAK, whole hole": -0.13}}, "run_times": ["r²SCAN ground state, with core levels and field gradients, in VASP, 2 runs (167 to 168 atoms): 773 to 832 s each on 16 vCPUs (Intel Xeon).", "r²SCAN single point with a core hole, and its absorption at that density, in VASP, 2 runs (167 to 168 atoms): 1,743 to 3,179 s each on 16 vCPUs (AMD EPYC, Intel Xeon).", "r²SCAN single point with half a core hole, and its absorption at that density, in VASP, 2 runs (167 to 168 atoms): 1,993 to 2,480 s each on 16 vCPUs (AMD EPYC).", "LAK single point with a core hole, and its absorption at that density, in VASP, 2 runs (167 to 168 atoms): 1,482 to 3,465 s each on 16 vCPUs (AMD EPYC).", "LAK ground state, with core levels and field gradients, in VASP, 2 runs (167 to 168 atoms): 541 to 658 s each on 16 vCPUs (AMD EPYC)."]}